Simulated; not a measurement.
{"formula": "Hf2Ru3Si4", "space_group": "C2/c", "property": "plasma frequency and Fermi velocity", "method": {"name": "r²SCAN", "program": "The DFT code and BoltzTraP2 26.3.1", "known_error": "In our tests on 28 metals, its plasma frequencies missed the measured ones by 13% in the median and were mostly too high, most of all in the magnets Fe and FeSn, at 1.7 and 2.6 times the measured."}, "notes": ["BoltzTraP2 interpolated the bands from 2254 irreducible k-points. The sums over the Fermi surface are at 300 K, without spin–orbit coupling. The plasma frequency is Drude's, unscreened. All electrons are taken to have one mean free path λ, which isn't calculated. Correlations that make electrons heavier are left out."], "values": {"plasma_frequency_eV": 1.25, "rms_fermi_velocity_1e5_m_per_s": 1.61, "resistivity_times_mean_free_path_1e-16_ohm_m2": 54.2, "lowest_plasma_frequency_eV": 1.1, "highest_plasma_frequency_eV": 1.49, "resistivity_times_mean_free_path_along_best_axis_1e-16_ohm_m2": 38.8, "resistivity_times_mean_free_path_along_worst_axis_1e-16_ohm_m2": 69.6}, "structure": {"cell": {"a": 18.883, "b": 5.315, "c": 13.227, "beta": 127.57}, "sites": [["Hf", "8f", 0.0738, 0.1287, 0.1488], ["Hf", "8f", 0.1661, 0.3715, 0.8623], ["Ru", "8f", 0.0211, 0.388, 0.9157], ["Ru", "8f", 0.123, 0.143, 0.4328], ["Ru", "8f", 0.2379, 0.0873, 0.7198], ["Si", "4e", 0, 0.3725, 0.25], ["Si", "4e", 0, 0.8806, 0.25], ["Si", "8f", 0.1135, 0.3585, 0.6058], ["Si", "8f", 0.1706, 0.2443, 0.0646], ["Si", "8f", 0.2352, 0.1234, 0.3961]], "relaxed_in": "r²SCAN", "starting_structure": "a calculated one from the Materials Project"}, "ground_state": {"method": "r²SCAN", "program": "dft", "energy_above_hull_meV_per_atom": 0, "magnetic_order": "none"}, "notes_on_the_results": {"notes": ["The plasma frequency is 1.49 eV at 12° from the normal to the ab plane, 1.11 along b and 1.10 at 12° from a, with a root mean square of 1.25. On their own k-mesh, these sums have 0.34 states per eV and atom at the Fermi level.", "The resistivity times λ is 38.8 × 10⁻¹⁶ Ω m² at 13° from the normal to the ab plane, 65.6 along b and 69.6 at 13° from a, with a harmonic mean of 54.2."]}, "run_times": {"this_property": ["r²SCAN single point with band energies, 13 runs (36 atoms, 108 k-points): from 44 s (bands at 43 k-points) to 6.4 min (bands at 563 k-points) on 16 vCPUs (AMD EPYC), summing to 41 min.", "BoltzTraP2, band interpolation and Boltzmann transport, 5 runs (36 atoms, 10 bands): from 2 s (43 irreducible k-points) to 27 s (2,254 irreducible k-points) on 4 vCPUs (AMD EPYC), summing to 42 s.", "Together these used 11 vCPU-hours."]}}